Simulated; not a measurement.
{"subject": "a clean grain boundary", "material": "MgO (rock salt)", "boundary": "Σ11 (113)[1-10] symmetric tilt boundary", "method": "Plane-wave PAW DFT in our DFT code, at 0 K, without vibrations or spin–orbit coupling. The cell is a periodic bicrystal of 50 atoms, with two equivalent boundaries about 17 Å apart. r²SCAN relaxed its atoms (to 0.01 eV/Å, from a shaken start in place of the program's test for saddles) and its third vector, with the other two held at r²SCAN's bulk lattice. The boundary's energy is the bicrystal's excess over the perfect crystal, on the same k-points in the plane. The work of separation is the energy to part one boundary into two faces in 2 times its repeat (as those in its own had no gap), so it has no plastic work and no larger reconstruction. The faces are as the cut leaves them, and may keep part of the boundary. r²SCAN relaxed the faces on a coarser mesh, and their energy is on one as fine as the bicrystal's. The values in HSE06 and PBEsol are single points on r²SCAN's structures, scaled evenly to each method's own bulk volume. The bicrystal's mesh has 32 k-points (20 in HSE06), a Gaussian smearing of 0.01 eV is extrapolated to none, and the smooth cutoff's middle is 540 eV in r²SCAN, 510 eV in HSE06 and 510 eV in PBEsol. The search for lower electronic states was on for these energies.", "search": "Potentials only proposed the structures. 2,069 trials, many with annealing, varied the grains' slide and the boundary's number of atoms, in repeats of up to 2 coincidence cells, at the crystal's own composition. Most ran on the learned potential NEP89, and the learned potential PET-MAD ranked the best. The first two searches, which were independent, ended on the same energy. r²SCAN relaxed 7 candidates, and this is the lowest that ended soundly, or the simplest within 0.003 J/m² plus 0.7% of it. The cut is the weakest that the potential found among 22 flat and wavy ones, with the two weakest compared in r²SCAN.", "lab_check": "Too few measurements could be compared to pass or fail our energies of oxides' boundaries. The mean error of r²SCAN was 0.83 J/m² for 2 loosely measured polycrystals, MgO and Al₂O₃ (45% of their size). Two or three ordered boundaries stood for each.", "our_tests": "These are of samples from all our crystals. Of 62 boundaries searched again, about three times as long and from other seeds, 4 fell by 3 to 5% in energy and no other by over 1%. In 30, grains 1.7 times as thick changed the energy by 1.3% on average (at most 6.5%), and the excess volume by 0.03 Å (10% of its mean). Relaxing 13 again, with no symmetry and the program's own tolerances and test for saddles, left 12 within 0.5%, while one grain of the other transformed. On six, VASP's r²SCAN was within 3% of our DFT code's in the work of separation, and in the energy within 4%, or 0.003 J/m² for a twin of 0.02.", "doubts": ["Its work of separation is an upper bound, as a larger repeat or a further search may find a weaker cut.", "Some of these results are doubtful; see the notes after them."], "geometry": {"relation": "The upper grain is the lower one turned by 180° about the boundary's normal.", "disorientation_deg": 50.5, "lower_grain's_directions": {"x": "[1-10]", "y": "[33-2]"}, "r²SCAN_lattice_constants_A": [4.204, 4.204, 4.204], "in_series": ["symmetric tilt about [1-10], at 50.5° (the tilt angle, which is 0° on (001))", "symmetric tilt about [11-2], at 63.0° (the tilt angle, which is 0° on (1-10))", "the misorientation of the (113) twin, on other planes through [1-10], at 0.0° (the plane's inclination to (113))"]}, "boundary_energy_J_m2": {"r²SCAN": 2.734, "HSE06": 2.636, "PBEsol": 2.577}, "work_of_separation_J_m2": {"r²SCAN": 1.72, "HSE06": 1.54, "PBEsol": 1.6}, "agreement": "The methods agree on the sign of the boundary's energy, and span 6% of r²SCAN's value. The methods agree on the sign of the work of separation, and span 10% of r²SCAN's value.", "in_the_RPA": {"method": "The RPA on r²SCAN's orbitals, structure and lattice, with a screening cutoff of 400 eV, beside r²SCAN on the same coarse mesh. Its convergence wasn't tested.", "mesh": [4, 3, 1], "boundary_energy_J_m2": {"RPA": 2.826, "r²SCAN": 2.738}}, "r²SCAN_plain_faces": {"about": "r²SCAN relaxed the perfect crystal's slab, 14 Å thick or more and in its smallest repeat, at the flat cut on this plane that the potential found weakest. Where the grains' planes differ, it's the mean of their two slabs. Those faces may be polar, and then lie far above the reconstructed ones that a real crystal would have. The work to those faces is the work of that cleaving less the boundary's energy.", "work_of_cleaving_the_perfect_crystal_J_m2": 6.98, "work_of_separation_to_those_faces_J_m2": 4.25}, "r²SCAN_form": {"about": "A bond joins unlike atoms within 2.63 Å, so any between like atoms go uncounted. An atom is disturbed if its nearest shells, of twelve or more atoms, lie, as a root mean square, over a tenth of the shortest bond from their places in either grain. A hole's radius is the distance from its middle to the nearest nucleus. Counts are for one boundary.", "excess_volume_A3_per_A2": 1.11, "repeat_in_coincidence_cells": 1, "repeat's_area_A2": 14.7, "the_boundary's_plane_is": "no mirror or glide plane", "disturbed_atoms_per_nm2": 54.6, "net_bonds_missing_per_nm2": 20.5, "bonds_cut_in_separation_per_nm2": 17.1, "shortest_distances_A": {"bicrystal": {"Mg–Mg": 2.61, "Mg–O": 1.98, "O–O": 2.68}, "bulk": {"Mg–Mg": 2.97, "Mg–O": 2.1, "O–O": 2.97}}, "roomiest_hole's_radius_A": {"bicrystal": 2.34, "bulk": 1.82}}, "r²SCAN_sites": {"about": "The 10 most disturbed of the boundary's unlike sites, and then the bulk's.", "columns": ["element", "height_over_the_boundary_A", "in_each_repeat", "bonds", "shortest_bond_A", "mean_bond_A", "voronoi_volume_A3", "bader_charge_e"], "rows": [["Mg", -0.82, 1, 5, 2.05, 2.11, 11.9, 1.73], ["O", 0.58, 1, 5, 2.05, 2.14, 13.0, -1.72], ["Mg", 1.6, 1, 5, 1.98, 2.06, 11.0, 1.73], ["O", -1.71, 1, 5, 2.0, 2.05, 11.5, -1.73], ["O", 2.12, 1, 5, 2.01, 2.04, 11.6, -1.73], ["Mg", -2.27, 1, 5, 2.0, 2.05, 11.5, 1.74], ["Mg", 2.56, 1, 6, 2.06, 2.15, 10.0, 1.75], ["O", -2.72, 1, 6, 2.09, 2.14, 9.9, -1.75], ["O", 3.3, 1, 6, 1.98, 2.1, 9.3, -1.74], ["Mg", -3.45, 1, 6, 2.0, 2.1, 9.3, 1.74], ["Mg", "bulk", null, 6, 2.1, 2.1, 9.3, 1.74], ["O", "bulk", null, 6, 2.1, 2.1, 9.3, -1.74]]}, "band_edges_eV": {"about": "The bicrystal's levels are of its sampled k-points alone, which can miss their extremes by tenths of an eV, and a level within about 0.05 eV of an edge can't be told from it. The grains' edges are the perfect crystal's, aligned by the potentials at the atoms in their middles, and where the grains differ, the edge nearer to midgap is taken, and their offset alone narrows the cell's gap. A level beyond its edge, or a gap wider than the crystal's, comes from that sampling or the thin grains, and means only that no level was found in the gap there.", "r²SCAN": {"gap": 3.04, "the_perfect_crystal's_gap": 5.69, "highest_filled_level_over_the_valence_edge": -0.05, "lowest_empty_level_over_the_conduction_edge": -0.75, "upper_grain's_edges_over_the_lower's": 1.95}, "HSE06": {"gap": 3.9, "the_perfect_crystal's_gap": 6.55, "highest_filled_level_over_the_valence_edge": -0.05, "lowest_empty_level_over_the_conduction_edge": -0.7, "upper_grain's_edges_over_the_lower's": 2.01}, "PBEsol": {"gap": 2.35, "the_perfect_crystal's_gap": 4.62, "highest_filled_level_over_the_valence_edge": -0.05, "lowest_empty_level_over_the_conduction_edge": -0.51, "upper_grain's_edges_over_the_lower's": 1.8}}, "r²SCAN_other_forms": [{"repeat_in_coincidence_cells": 2, "boundary_energy_J_m2": 2.74, "excess_volume_A3_per_A2": 1.22}, {"repeat_in_coincidence_cells": 2, "boundary_energy_J_m2": 2.769, "excess_volume_A3_per_A2": 0.79}], "r²SCAN_structure": {"about": "The relaxed bicrystal, in Cartesian Å. One boundary lies at z = 16.95, and the other at about 0.", "cell": [[2.973, 0.0, 0.0], [1.486, 4.929, 0.0], [0.0, 0.519, 33.903]], "atoms": ["Mg 0.74 1.33 0.66", "O 2.23 2.56 1.55", "Mg 3.72 3.77 2.12", "O 0.74 0.24 2.57", "Mg 2.23 1.57 3.30", "O 3.72 2.93 4.01", "Mg 2.23 4.25 4.61", "O 2.23 0.67 5.20", "Mg 0.74 2.02 5.86", "O 2.23 3.36 6.51", "Mg 3.72 4.70 7.13", "O 0.74 1.12 7.76", "Mg 2.23 2.46 8.40", "O 3.72 3.81 9.04", "Mg 0.74 0.23 9.67", "O 2.23 1.56 10.29", "Mg 3.72 2.91 10.94", "O 2.23 4.26 11.60", "Mg 2.23 0.68 12.19", "O 0.74 2.00 12.79", "Mg 2.23 3.35 13.50", "O 3.72 4.69 14.23", "Mg 0.74 1.16 14.68", "O 2.23 2.37 15.25", "Mg 3.72 3.60 16.14", "O 2.23 3.78 17.53", "Mg 0.74 2.62 18.55", "O 2.23 1.37 19.07", "Mg 2.23 4.95 19.52", "O 3.72 3.63 20.26", "Mg 2.23 2.25 20.96", "O 0.74 0.93 21.56", "Mg 3.72 4.53 22.16", "O 2.23 3.17 22.81", "Mg 0.74 1.82 23.46", "O 2.23 0.48 24.09", "Mg 2.23 4.07 24.71", "O 0.74 2.72 25.35", "Mg 2.23 1.38 25.99", "O 2.23 4.97 26.62", "Mg 3.72 3.62 27.24", "O 2.23 2.27 27.89", "Mg 0.74 0.92 28.54", "O 3.72 4.52 29.14", "Mg 2.23 3.20 29.74", "O 0.74 1.82 30.45", "Mg 2.23 0.50 31.19", "O 2.23 4.08 31.63", "Mg 0.74 2.83 32.15", "O 2.23 1.67 33.17"]}, "notes_on_the_results": {"doubts": ["Its faces are lower in a repeat twice as long, in which polar ones can be neutral, and the work is to those. The same search in a 2×2 repeat found no lower faces."]}, "run_times": ["search for the boundary's low forms, on the learned potential NEP89 (in LAMMPS) and the learned potential PET-MAD, 2 runs: 673 to 740 s each on 16 vCPUs (AMD EPYC).", "r²SCAN relaxation of the bulk, in our DFT code (2 atoms): 5 s on 16 vCPUs (AMD EPYC).", "r²SCAN relaxation of one form of the boundary, with single points of it and of the perfect crystal, in our DFT code, 4 runs (46 to 54 atoms): 50 to 72 s each on 8 vCPUs (AMD EPYC).", "r²SCAN relaxation of one form of the boundary, with single points of it and of the perfect crystal, in our DFT code, 3 runs (100 to 104 atoms): 45 to 69 s each on 16 vCPUs (AMD EPYC).", "r²SCAN single points of the bicrystal and the perfect crystal, in our DFT code, 3 runs (50 to 104 atoms): 46 to 94 s each on 16 vCPUs (AMD EPYC).", "search for the weakest cut, on the learned potential PET-MAD, 3 runs (50 to 200 atoms): 67 to 232 s each on 16 vCPUs (AMD EPYC).", "r²SCAN relaxation and single point of the cleaved cell, in our DFT code, 4 runs (50 to 100 atoms): 201 to 708 s each on 16 vCPUs (AMD EPYC).", "HSE06 relaxation of the bulk, in our DFT code (2 atoms): 25 s on 16 vCPUs (AMD EPYC).", "HSE06 single points of the bicrystal and the perfect crystal, in our DFT code (50 atoms): 35 s on one H100.", "HSE06 single point of the cleaved cell, in our DFT code (100 atoms): 40 s on one H100.", "PBEsol relaxation of the bulk, in our DFT code (2 atoms): 5 s on 16 vCPUs (AMD EPYC).", "PBEsol single points of the bicrystal and the perfect crystal, in our DFT code (50 atoms): 95 s on 8 vCPUs (Intel Xeon).", "PBEsol single point of the cleaved cell, in our DFT code (100 atoms): 246 s on 16 vCPUs (AMD EPYC 9755).", "search for the perfect crystal's weakest flat cut, on the learned potential PET-MAD (24 atoms): 20 s on 8 vCPUs (AMD EPYC).", "r²SCAN relaxation and single point of the cleaved cell, in our DFT code (24 atoms): 716 s on 8 vCPUs (Intel Xeon).", "r²SCAN and RPA single points of the bicrystal and the perfect crystal, in our DFT code (50 atoms): 67 s on one H100.", "r²SCAN relaxation and single point of the cleaved cell, in our DFT code, 2 runs (200 atoms): 27 to 34 s each on one H100."]}